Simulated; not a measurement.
{"formula": "Cr2RhPt", "space_group": "I-4m2", "property": "orbital make-up of the electronic states", "method": {"name": "r²SCAN, with Löwdin's projections of the states", "program": "our DFT code", "known_error": "In our tests on 61 crystals, our DFT code and VASP agreed within 0.05 eV on a centre and 1 point on a share nine times in ten, but another choice of orbitals often changes a share by 10 to 60% of itself, and typically moves a centre by 0.1 eV, or by 0.3 for an early metal's d and 0.7 for a metal's p."}, "notes": ["Our DFT code projects the states on free atoms' orbitals, made orthogonal by Löwdin's method, and our own script averages over energy, so counts and shares are approximate.", "A shell's centre is the mean energy of the middle 80% of its filled states, over all its element's atoms, and its marks are the means around their 10% and 90% points. Its count includes its share of the bonds, so a formally empty shell has one too.", "Energies are from the Fermi level, and states are counted down to −12 eV, or −17 for Cr 3d. A shell may have gaps between its marks, so its centre is a mean and needn't be a level. Weight in a distant band can pull a mark far out, and the centre too.", "Densities of states are of both spins, and are converged to about 5%, except beside narrow peaks and in dips. Those at the Fermi level are averaged over about 0.1 eV, so beside a steep edge they take in its tail.", "The rest of the states lies in shells that aren't named, such as most elements' outer s, or in no orbital, as between the atoms. Most metals' empty p shells aren't projected on, so their neighbours' counts and shares take in part of that weight.", "These states are calculated without spin–orbit coupling, which would split Pt 5d.", "The remaining notes are on the crystal's structure and ground state.", "r²SCAN puts the magnetic metals Cr, Fe and Co too low in energy beside many of their compounds, so one that has been made can seem unstable, most of all where that element is among its competing phases.", "A non-collinear magnetic order, of which none was calculated, may be lower.", "r²SCAN can give a metal moments that are too large, or that the real one lacks, and can choose the wrong order.", "r²SCAN's large moments on Cr made several metals' volumes over 5% too large in our tests."], "caution": "The crystal's structure or ground state is in some doubt; see the notes after the results.", "values": {"filled_shells": {"Cr 3d": {"electrons_per_atom": 4.9, "centre_eV": -1.91, "lower_mark_eV": -4.7, "upper_mark_eV": -0.4}, "Rh 4d": {"electrons_per_atom": 8.3, "centre_eV": -2.7, "lower_mark_eV": -5.0, "upper_mark_eV": -0.7}, "Pt 5d": {"electrons_per_atom": 8.9, "centre_eV": -3.85, "lower_mark_eV": -5.3, "upper_mark_eV": -1.2}}, "states_at_the_fermi_level_per_eV_per_atom": 1.03, "mean_states_per_eV_per_atom_in_ranges_from_the_fermi_level": {"−1.5 to 0 eV": 1.42, "−0.3 to 0 eV": 1.12, "0 to 0.3 eV": 0.82, "0 to 1.5 eV": 0.59}, "shares_at_the_fermi_level_percent": {"Cr 3d": 51, "Rh 4d": 26, "Pt 5d": 13, "the rest": 10}, "states_at_the_fermi_level_per_eV_per_atom_of_its_element": {"Cr 3d": 1.06, "Rh 4d": 1.06, "Pt 5d": 0.54}}, "structure": {"cell": {"a": 3.762, "c": 7.939}, "sites": [["Cr", "2a", 0, 0, 0], ["Cr", "2c", 0, 0.5, 0.25], ["Rh", "2b", 0, 0, 0.5], ["Pt", "2d", 0, 0.5, 0.75]], "relaxed_in": "r²SCAN", "starting_structure": "a calculated one from the Alexandria database"}, "ground_state": {"method": "r²SCAN", "program": "our DFT code", "energy_above_hull_meV_per_atom": 112, "magnetic_order": "antiferromagnetic"}, "notes_on_the_results": {"notes": ["Within 1.5 eV of the Fermi level the density of states, per eV and atom and averaged over about 0.1 eV, is highest (1.70) at −1.40 eV. Within 1.5 eV of the Fermi level it is lowest (0.42) at +1.10 eV.", "The remaining notes are on the crystal's structure and ground state.", "In its magnetic order, a distortion strains the crystal by up to 1.0% and shifts atoms by up to 0.05 Å, which is averaged out in the structure that is given."]}, "run_times": {"this_property": ["Our DFT code, r²SCAN single point with density of states (8 atoms, 450 k-points, 2,754-point k-mesh for the density of states, spin-polarised): 1.7 min on 16 vCPUs (Intel Xeon)."]}}